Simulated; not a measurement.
{"formula": "LiMo6Cl13", "space_group": "P-1", "property": "band gap under pressure", "method": {"name": "r²SCAN+U (U = 2.7 eV on Mo), from cells of slightly less and more volume with the shape and atoms relaxed, at 0 K", "program": "dft", "known_error": "In our tests of r²SCAN on nine mostly stiff crystals without moments, the gap's dE/d ln V was on average 1.0 eV from the measured one and its dE/dP 7 meV per GPa, though a soft crystal's error per GPa can be many times that."}, "notes": ["The remaining notes are on the crystal's structure and ground state.", "A U works against bonds between atoms of Mo or W, and favours moments in their place. There are such bonds in this crystal, whose energy above the hull may therefore be much too high, unless the competing phases have them too.", "In our tests on five chlorides and bromides, the gap in r²SCAN with a U was up to 1.5 eV too narrow."], "caution": "The crystal's structure or ground state is in some doubt; see the notes after the results.", "structure": {"cell": {"a": 9.209, "b": 9.178, "c": 14.057, "alpha": 98.14, "beta": 108.66, "gamma": 102.86}, "sites": [["Li", "2i", 0.0842, 0.328, 0.262], ["Mo", "2i", 0.317, 0.0363, 0.4184], ["Mo", "2i", 0.3355, 0.4164, 0.0409], ["Mo", "2i", 0.3642, 0.5751, 0.9053], ["Mo", "2i", 0.3946, 0.7938, 0.4675], ["Mo", "2i", 0.4389, 0.0297, 0.6118], ["Mo", "2i", 0.4461, 0.3217, 0.9025], ["Cl", "2i", 0.0766, 0.0855, 0.3106], ["Cl", "2i", 0.121, 0.3088, 0.0989], ["Cl", "2i", 0.1598, 0.3195, 0.8548], ["Cl", "2i", 0.1646, 0.8652, 0.4996], ["Cl", "2i", 0.188, 0.6709, 0.7763], ["Cl", "2i", 0.2648, 0.6645, 0.0412], ["Cl", "2i", 0.2558, 0.5198, 0.4184], ["Cl", "2i", 0.2817, 0.8089, 0.2836], ["Cl", "2i", 0.3624, 0.2563, 0.5577], ["Cl", "2i", 0.3652, 0.0735, 0.7697], ["Cl", "2i", 0.4196, 0.175, 0.0356], ["Cl", "2i", 0.4861, 0.2049, 0.3455], ["Cl", "2i", 0.4778, 0.4822, 0.7776]], "relaxed_in": "r²SCAN+U (U = 2.7 eV on Mo)", "starting_structure": "a calculated one from the Materials Project"}, "values": {"gap_slope_with_pressure_meV_per_GPa": null, "gap_slope_with_log_volume_eV": null, "least_direct_gap_slope_with_log_volume_eV": null, "hydrostatic_bulk_modulus_GPa": null}, "ground_state": {"method": "r²SCAN+U", "program": "dft", "energy_above_hull_meV_per_atom": 289, "band_gap_eV": 3.15, "magnetic_order": "none"}, "notes_on_the_results": {"notes": ["Under pressure the structure rearranges, with atoms moving by up to 0.14 Å, so the numbers that follow may be far off, and don't count as results. With 2% less and more volume (steps of 0.02 in ln V), and the shape and atoms relaxed, the pressure changes by +0.12 and −0.11 GPa, which is a bulk modulus of 5.8 GPa. Each 1% of volume changes a by 0.32%, b by 0.29% and c by 0.48%, and the angles too. The r²SCAN+U gap changes by −12 meV when squeezed and by +9 meV when stretched, so dE/d ln V is 0.51 eV and dE/dP is −88.0 meV per GPa. The gap stays direct, so the least direct gap has nearly the same slope.", "The remaining notes are on the crystal's structure and ground state.", "The crystal's relaxation moved far from the starting structure.", "The lowest calculated mixture of competing phases rests on the fitted energy of Mo, with which that metal's compounds are usually off by 0.1 eV for each of its atoms, and seldom by over 0.3. Alloys and other metal-rich compounds of Mo are left out in r²SCAN+U, and one of them might lower the mixture."]}, "run_times": {"this_property": ["r²SCAN+U relaxation in a fixed cell, 11 runs (40 atoms, 48 k-points): from 60 s to 4.7 min (both of those: 4 steps) on 16 vCPUs, summing to 24 min.", "r²SCAN+U single point with band energies, 3 runs (40 atoms, 48 k-points, bands at 30 k-points): 36 to 62 s each on 16 vCPUs, summing to 2.2 min.", "Together these used 6.9 vCPU-hours."]}}